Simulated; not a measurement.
{"property": "energy of a planar fault", "host": "BeO", "host_structure": "wurtzite", "fault": "I2 stacking fault on (0 0 0 1)", "series": ["The I2 stacking fault on (0 0 0 1) in wurtzite crystals", "Planar faults in wurtzite BeO"], "definition": "The energy is the excess over the perfect crystal, for each unit of the fault's area.", "method": "r²SCAN, with plane waves and PAW, in a periodic cell of 44 atoms with no vacuum, and one fault in its 48 Å. The stacking defines the structure, so none was searched for. The atoms and the cell relaxed along the normal, keeping the threefold symmetry. The plane waves faded out smoothly about a cutoff of 540 eV, with Gaussian smearing of 0.01 eV, and energies are taken to zero width. It was relaxed on 10×10×1 (generalised) k-points, and its energy is on 17×17×1 (generalised). The DFT code's search for lower electronic states ran on each final structure, and included magnetic ones. HSE06, PBEsol and LDA repeated it as single points on r²SCAN's structures, at 510, 510 and 510 eV. The structures were scaled by 1.000 for PBEsol and 0.990 for LDA, which brings the pure host to that functional's own volume. HSE06 took the coarser mesh, and its energies add r²SCAN's change from that to the finer one. TASK gave band edges alone. There is no spin–orbit coupling, and no vibration or temperature. Neighbours are listed out to 2.00 Å, or to 1.22 times the nearest one's distance if that is more.", "known_errors": "Against measured intrinsic, I2 and single Shockley faults in 20 semiconductors, the median error was 10% (6 mJ/m²) in r²SCAN, 11% in HSE06, 18% in PBEsol and 29% in LDA. r²SCAN missed by a factor of 1.7 to 4.6 in ZnO, where it was low, and in GaN, InN, BeO, ZnS and ZnSe, where it was high. Other stackings' energies weren't checked. Cells half as long again moved 14 faults' energies by 1.2 mJ/m² (0.5%) on average, and at most by 9 (2.5%).", "fault_energy_mJ_per_m2": {"r2SCAN": 75.6, "HSE06": 87.6, "PBEsol": 70.6, "LDA": 65.9}, "agreement": "The methods agree on the sign. They span 21.7, or 29% of their mean size.", "beyond_DFT": {"about": "The random-phase approximation on r²SCAN's orbitals, in the DFT code, for unrelaxed and evenly spaced layers in a cell of 16 atoms, on 13×13×2 k-points, at 570 eV with screening to 300. The estimate adds its difference from r²SCAN there to r²SCAN's relaxed energy. On 19 measured faults such estimates had a median error of 16% (4 mJ/m²), against about 10% for r²SCAN.", "in_that_cell_mJ_per_m2": {"r2SCAN": 76.5, "RPA": 79.5}, "RPA_estimate_mJ_per_m2": 78.7}, "band_edges": {"about": "These are one-electron levels of the repeated cell, with no exciton. Each shift is from the perfect crystal's edge, aligned by the atoms' potentials midway between faults, and a narrowing over the gap means that the bands overlap. r²SCAN looked for the edges at the crystal's valleys and along lines of the plane's zone, and the other functionals took its best k-points, which are in the cell's first two reciprocal vectors. A share is a level's within 6 Å of a fault's middle, where 23% of the atoms lie. A level that the fault binds weakly or repels depends on the faults' spacing, and on the field that their steps of potential leave between them. A shift away from the gap comes from the repetition, and a lone fault has none. Against 12 measured falls of an exciton's energy at stacking faults, HSE06's narrowing had a median error of 23% (0.03 eV). It was within 15% for six of seven faults in 4H-SiC and 78% too large for the (4,1) fault, and 31 to 52% too small in GaN, ZnO and GaAs. Other boundaries' levels weren't checked. Cells half as long again moved five narrowings by 0.02 eV (14%) on average, and more than doubled 3C-SiC's, which is polar.", "HSE06": {"perfect_gap_eV": 9.564, "narrowing_eV": 0.058, "last_filled_level": {"shift_eV": 0.019, "share_near_a_fault": 0.26, "k_in_the_plane": [0.0, 0.0]}, "first_empty_level": {"shift_eV": -0.039, "share_near_a_fault": 0.34, "k_in_the_plane": [0.0, 0.0]}}, "r2SCAN": {"perfect_gap_eV": 8.557, "narrowing_eV": 0.061, "last_filled_level": {"shift_eV": 0.024, "share_near_a_fault": 0.34, "k_in_the_plane": [0.0, 0.0]}, "first_empty_level": {"shift_eV": -0.038, "share_near_a_fault": 0.32, "k_in_the_plane": [0.0, 0.0]}}, "TASK": {"perfect_gap_eV": 9.925, "narrowing_eV": 0.074, "last_filled_level": {"shift_eV": 0.025, "share_near_a_fault": 0.26, "k_in_the_plane": [0.0, 0.0]}, "first_empty_level": {"shift_eV": -0.049, "share_near_a_fault": 0.36, "k_in_the_plane": [0.0, 0.0]}}, "agreement_on_the_narrowing": "The methods agree on the sign. They span 0.016, or 25% of their mean size."}, "rise_in_an_electron's_potential_energy_across_the_fault_towards_the_cation_face_eV": {"r2SCAN": -0.266, "HSE06": -0.265, "PBEsol": -0.268, "LDA": -0.268}, "at_the_fault_r2SCAN": {"energy_for_each_cell_of_the_plane_meV": 29.6, "area_of_that_cell_ang2": 6.27, "on_the_coarser_mesh_mJ_per_m2": 75.6, "expansion_along_the_normal_ang": 0.011, "before_relaxing_mJ_per_m2": 77.0, "layers_by_cubic_or_hexagonal_stacking": "hhhhhhhhhhcchhhhhhhhhh", "nearest_inequivalent_atoms": [{"element": "O", "height_ang": -4.64, "stacking": "hexagonal", "neighbours_ang": "3 Be at 1.643, 1 Be at 1.650", "bader_charge_e": -1.76}, {"element": "Be", "height_ang": -4.11, "stacking": "hexagonal", "neighbours_ang": "3 O at 1.643, 1 O at 1.650", "bader_charge_e": 1.76}, {"element": "O", "height_ang": -2.46, "stacking": "hexagonal", "neighbours_ang": "3 Be at 1.642, 1 Be at 1.650", "bader_charge_e": -1.76}, {"element": "Be", "height_ang": -1.93, "stacking": "cubic", "neighbours_ang": "3 O at 1.642, 1 O at 1.654", "bader_charge_e": 1.76}, {"element": "O", "height_ang": -0.27, "stacking": "cubic", "neighbours_ang": "3 Be at 1.644, 1 Be at 1.654", "bader_charge_e": -1.76}, {"element": "Be", "height_ang": 0.27, "stacking": "cubic", "neighbours_ang": "3 O at 1.644, 1 O at 1.653", "bader_charge_e": 1.76}, {"element": "O", "height_ang": 1.92, "stacking": "cubic", "neighbours_ang": "3 Be at 1.645, 1 Be at 1.653", "bader_charge_e": -1.76}, {"element": "Be", "height_ang": 2.46, "stacking": "hexagonal", "neighbours_ang": "4 O at 1.646", "bader_charge_e": 1.76}, {"element": "O", "height_ang": 4.11, "stacking": "hexagonal", "neighbours_ang": "3 Be at 1.643, 1 Be at 1.649", "bader_charge_e": -1.76}, {"element": "Be", "height_ang": 4.64, "stacking": "hexagonal", "neighbours_ang": "3 O at 1.643, 1 O at 1.650", "bader_charge_e": 1.76}]}, "perfect_crystal_r2SCAN": {"space_group": "P6_3mc (186)", "unstrained_cell_to_which_the_indices_refer": {"a_ang": 2.691, "b_ang": 2.691, "c_ang": 4.371, "alpha": 90.0, "beta": 90.0, "gamma": 120.0}, "bulk_modulus_at_fixed_shape_and_sites_GPa": 225, "unstrained_gap_eV": 8.56, "atoms": [{"element": "O", "neighbours_ang": "3 Be at 1.643, 1 Be at 1.651", "bader_charge_e": -1.76}, {"element": "Be", "neighbours_ang": "3 O at 1.643, 1 O at 1.651", "bader_charge_e": 1.76}]}, "structure_r2SCAN": {"space_group": "R3m (160)", "cell_ang": [[2.691, 0.0, 0.0], [1.345, 2.33, 0.0], [-1.345, -0.777, 48.088]], "atoms_ang": ["Be 0.000 0.000 -0.005", "O 0.000 0.000 1.645", "Be 2.691 1.554 2.181", "O 2.691 1.554 3.831", "Be 0.000 0.000 4.366", "O 0.000 0.000 6.016", "Be 2.691 1.554 6.551", "O 2.691 1.554 8.201", "Be 0.000 0.000 8.737", "O 0.000 0.000 10.387", "Be 2.691 1.554 10.922", "O 2.691 1.554 12.572", "Be 0.000 0.000 13.108", "O 0.000 0.000 14.757", "Be 2.691 1.554 15.293", "O 2.691 1.554 16.943", "Be 0.000 0.000 17.478", "O 0.000 0.000 19.128", "Be 2.691 1.554 19.664", "O 2.691 1.554 21.314", "Be 0.000 0.000 21.847", "O 0.000 0.000 23.501", "Be 1.345 0.777 24.038", "O 1.345 0.777 25.691", "Be 2.691 1.554 26.231", "O 2.691 1.554 27.880", "Be 1.345 0.777 28.415", "O 1.345 0.777 30.065", "Be 2.691 1.554 30.601", "O 2.691 1.554 32.250", "Be 1.345 0.777 32.786", "O 1.345 0.777 34.436", "Be 2.691 1.554 34.971", "O 2.691 1.554 36.621", "Be 1.345 0.777 37.157", "O 1.345 0.777 38.807", "Be 2.691 1.554 39.342", "O 2.691 1.554 40.992", "Be 1.345 0.777 41.527", "O 1.345 0.777 43.177", "Be 2.691 1.554 43.713", "O 2.691 1.554 45.363", "Be 1.345 0.777 45.898", "O 1.345 0.777 47.548"]}, "run_times": ["r²SCAN relaxation of the perfect crystal, in the DFT code (4 atoms): 10 s on 8 vCPUs (AMD EPYC).", "r²SCAN relaxation of a fault, with single points of it and of the perfect crystal, in the DFT code (44 atoms): 73 s on 16 vCPUs (AMD EPYC).", "HSE06 single points on r²SCAN's structures, in the DFT code (44 atoms): 43 s on one H200.", "PBEsol search for the perfect crystal's volume, in the DFT code (4 atoms): 4 s on 8 vCPUs (AMD EPYC).", "PBEsol single points on r²SCAN's structures, in the DFT code (44 atoms): 38 s on 16 vCPUs (AMD EPYC).", "LDA search for the perfect crystal's volume, in the DFT code (4 atoms): 4 s on 8 vCPUs (AMD EPYC).", "LDA single points on r²SCAN's structures, in the DFT code (44 atoms): 35 s on 16 vCPUs (AMD EPYC).", "TASK single points on r²SCAN's structures, in the DFT code (44 atoms): 56 s on 16 vCPUs (AMD EPYC).", "r²SCAN single points with the RPA's energy, on short unrelaxed cells, in the DFT code (16 atoms): 34 s on one H200."]}